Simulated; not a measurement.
{"formula": "NdScO3", "space_group": "Pnma", "property": "Seebeck coefficient against doping and temperature", "of": {"carriers": "electrons"}, "method": {"name": "Boltzmann equation at a constant relaxation time, on r²SCAN's bands with spin–orbit coupling", "program": "VASP 6.6.1 and BoltzTraP2 26.3.1", "known_error": "In our only tests with gaps over 1 eV in r²SCAN, on three oxides and TiCoSb, whose gaps reach 2.2 eV, it fell short of all 14 measured coefficients, typically by a third."}, "notes": ["The bands are VASP's, with its own PAW files, since our DFT code can't give spin–orbit coupling with the PAW files that we made to hold 4f in the core. So their gap without the coupling can differ from the ground state's.", "BoltzTraP2 interpolated the bands from 122 k-points that symmetry leaves distinct, and misses further points near the edges by about 2 meV.", "Each mass is that of one parabolic band with as many electrons and the same conductivity or Seebeck coefficient.", "The values without an axis are for grains of all orientations side by side.", "While one sign of carrier conducts, the coefficient depends on how the relaxation time changes with energy, and not on its length. The second set of values has scattering in proportion to the density of states, which in doped crystals missed measurements by more, nearly always falling short, and sometimes had the wrong sign.", "Doping only moves the Fermi level in the static crystal's bands, which is crude at 10²¹ per cm³. Phonon drag and polarons are left out, and whether the crystal can be so doped or so heated isn't calculated.", "The remaining notes are on the crystal's structure and ground state.", "Nd is calculated as trivalent, with its 4f electrons held in the core, so their moment and levels are left out. Its PAW file is pslibrary's, regenerated with an added f projector that was set by agreement with VASP.", "The gap in r²SCAN is usually too narrow, but the 4f levels that are left out, above all Pr's and Tb's, can really lie inside a wide gap, and make the real one narrower still."], "caution": "Some of these results are doubtful; see the notes after them.", "values": {"net_doping_per_cm3": [1e+18, 1e+19, 1e+20, 1e+21], "seebeck_coefficient_microvolt_per_K": {"300 K": [-642, -445, -254, -109], "600 K": [-752, -553, -357, -176], "900 K": [-801, -602, -405, -212]}, "seebeck_coefficient_with_scattering_by_density_of_states_microvolt_per_K": {"300 K": [-568, -371, -184, -45], "600 K": [-670, -472, -277, -106], "900 K": [-730, -532, -335, -150]}, "seebeck_coefficient_by_axis_microvolt_per_K": {"a": {"300 K": [-650, -453, -266, -130], "600 K": [-777, -579, -383, -199], "900 K": [-821, -623, -425, -230]}, "b": {"300 K": [-630, -432, -240, -91], "600 K": [-728, -530, -333, -152], "900 K": [-777, -578, -381, -189]}, "c": {"300 K": [-666, -468, -272, -115], "600 K": [-763, -565, -368, -183], "900 K": [-811, -613, -415, -222]}}, "conductivity_over_relaxation_time_1e18_per_ohm_m_s": {"300 K": [0.015, 0.15, 1.5, 14], "600 K": [0.013, 0.13, 1.3, 12], "900 K": [0.011, 0.11, 1.1, 11]}, "conductivity_over_relaxation_time_by_axis_1e18_per_ohm_m_s": {"a": {"300 K": [0.012, 0.12, 1.2, 13], "600 K": [0.013, 0.13, 1.3, 13], "900 K": [0.012, 0.12, 1.2, 12]}, "b": {"300 K": [0.023, 0.23, 2.3, 19], "600 K": [0.018, 0.18, 1.8, 15], "900 K": [0.014, 0.14, 1.4, 12]}, "c": {"300 K": [0.0086, 0.087, 0.91, 9.6], "600 K": [0.009, 0.09, 0.9, 8.9], "900 K": [0.0081, 0.081, 0.81, 7.8]}}, "fermi_level_above_the_conduction_band_bottom_eV": {"300 K": [-0.12, -0.06, 0.0, 0.11], "600 K": [-0.31, -0.19, -0.07, 0.07], "900 K": [-0.53, -0.35, -0.17, 0.03]}, "conductivity_mass_in_electron_masses": {"300 K": [1.9, 1.9, 1.9, 2.0], "600 K": [2.1, 2.1, 2.1, 2.3], "900 K": [2.5, 2.5, 2.5, 2.6]}, "seebeck_mass_in_electron_masses": {"300 K": [3.2, 3.2, 3.3, 4.0], "600 K": [3.7, 3.7, 3.7, 3.9], "900 K": [3.6, 3.6, 3.6, 3.6]}, "highest_power_factor_over_relaxation_time_1e10_W_per_m_K2_s": {"300 K": 16, "600 K": 39, "900 K": 48}, "doping_at_that_power_factor_per_cm3": {"300 K": 1e+21, "600 K": 1e+21, "900 K": 1e+21}, "seebeck_coefficient_at_that_power_factor_microvolt_per_K": {"300 K": -109, "600 K": -176, "900 K": -212}, "gap_of_these_bands_eV": 4.88}, "structure": {"cell": {"a": 5.8, "b": 8.019, "c": 5.578}, "sites": [["Nd", "4c", 0.0565, 0.25, 0.4844], ["Sc", "4a", 0, 0, 0], ["O", "4c", 0.4603, 0.25, 0.6081], ["O", "8d", 0.2001, 0.5571, 0.699]], "relaxed_in": "r²SCAN", "starting_structure": "a measured one from the Crystallography Open Database"}, "ground_state": {"method": "r²SCAN", "program": "our DFT code", "energy_above_hull_meV_per_atom": 0, "magnetic_order_without_4f_moments": "none"}, "notes_on_the_results": {"notes": ["The bands have a gap of 4.88 eV, against a gap of 4.91 eV without spin–orbit coupling. The 4f electrons of Nd are held in the core. That leaves out their moments, which would scatter the carriers, and their levels, which may lie in the gap and trap them.", "Within 0.3 eV of their bottom, the conduction bands have minima at Γ (one valley), at Γ (one valley, 0.04 eV higher) and at Γ (one valley, 0.11 eV higher).", "The highest power factor is sought among the dopings of 10¹⁷ to 10²¹ per cm³ that give the coefficient the carriers' own sign, and leave the Fermi level within 0.5 eV of the gap. At 300, 600 and 900 K it is still rising at one of those limits."]}, "run_times": {"this_property": ["VASP, r²SCAN single point, 2 runs (20 atoms): 4.2 min (24 k-points, light settings) and 11 min (90 k-points) on 4 vCPUs (AMD EPYC).", "VASP, r²SCAN single point with band energies (20 atoms, 36 k-points, bands at 76 k-points): 8.0 min on 16 vCPUs (Intel Xeon).", "VASP, r²SCAN+SOC single point with band energies, 3 runs (20 atoms, 36 k-points): from 19 min (bands at 14 k-points) to 63 min (bands at 92 k-points) on 16 vCPUs (AMD EPYC), summing to 2.1 h.", "BoltzTraP2, band interpolation and Boltzmann transport (20 atoms, 48 bands, 122 irreducible k-points): 11 s on 4 vCPUs (Intel Xeon).", "BoltzTraP2, band interpolation and search for valleys (20 atoms, 48 bands, 122 irreducible k-points): 3 s on 4 vCPUs (Intel Xeon).", "Together these used 36 vCPU-hours."]}}